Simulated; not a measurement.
{"film": "amorphous In–Ga–Zn oxide (In:Ga:Zn = 2:1:1)", "defect": "one H in an oxygen vacancy", "method": "Plane-wave PAW DFT in VASP 6.6.1, with the potentials In_d, Ga_d_GW, Zn, O and H, at 450 eV, in a periodic amorphous cell of about 72 metal atoms, made self-consistent at the one k-point (¼, ¼, ¼). Each run begins with a rough one in PBEsol, which in a charged cell gives a BRMIX warning, as it starts from neutral atoms. Every run is a single point at a structure that r²SCAN relaxed in our DFT code, in a cell that a learned potential had quenched. A defect's structure is a minimum from a search about one site. It needn't be the lowest there, nor its charge the stable one. The cell has one defect for about 100 O, and a uniform background cancels any charge. Its O are matched to the perfect film's by the least movement, which also names any vacant site, and a distance from the defect is from the nearest of that site and its H. r²SCAN and LAK are meta-GGAs, and HSE06 is a screened hybrid. A shift is a core electron's binding energy, as XPS sees it, less its element's mean in the perfect cell. An initial-state shift has no hole, and is that of the depth of r²SCAN's 1s level, for the metals too. A shift with the hole comes from the cost in total energy of taking an electron from one atom's O 1s, In 3d, Ga 2p or Zn 2p shell and out of the cell, while the valence electrons relax, without spin, and the atoms and the other core electrons are held. That cost less the 1s level's depth is set against its mean over eight O, or two atoms of that metal, drawn at random from the perfect cell, and the difference is added to the initial-state shift. A defect's cell is aligned with the perfect one on the levels of the half of the atoms that lie furthest from the defect. The atoms described are any hydroxyl's O, the nearest metal to any H on metal and, where electrons are trapped, the nearby metal or pair of metals whose spheres gain most s electrons in r²SCAN. Beside an H, those must also match the metals that hold the electrons in our DFT code. If that leaves no O or no metal, the most changed one is added, which is that within 4 Å whose 1s level the defect moves most, up or down. In, Ga and Zn count as bonded to O within 2.65, 2.35 and 2.5 Å, and to H within 2.45, 2.2 and 2.25, and H to O within 1.3.", "film's_making": "The film is modelled by 8 cubic, periodic and stoichiometric cells of 171 atoms, with no surface and no hydrogen of their own. A learned potential cooled each from a melt, at 10 K/ps from 1,900 to 700 K, at no pressure. r²SCAN relaxed the cells to zero pressure, though a cube keeps a shear stress of about 1 GPa, and aged them: it put a vacancy (neutral, and +2) or a proton at each O, or a hydride beside each metal atom, relaxed, undid that and relaxed again, and kept any form that was over 0.04 eV lower with no O–O or metal–metal bond. A wider search can still find lower ones. A sputtered or ALD film isn't made so, and its structure may differ.", "known_errors": "An initial-state shift can have the wrong sign beside a defect: in our first 450 or so defects, r²SCAN's hole added 0.4 to 1.0 eV at a hydroxyl, and took 0.3 to 1.0 eV from a metal with trapped electrons, 0.2 ± 0.1 from a hydride's metal and 0.1 ± 0.2 from an O beside a vacancy. Beside a charged defect that was alone, with no free carriers, the shifts would be roughly 0.2 eV higher for each positive charge and lower for each negative one, which can be 100% of them, and that isn't added. The few drawn atoms leave the zero of the shifts with a hole unsure by about 0.04 eV, or 8% of a shift of 0.5 eV. In five defects' cells, a cutoff of 600 eV or four k-points moved r²SCAN's shifts by at most 0.01 eV, or 2% of their mean size. Between gases, such shifts were within about 5% of those of PySCF with all electrons, though each metal had only two or three gases. No larger cell was tried, and no second code has repeated a film.", "lab_check": "Against hydroxyls' measured O 1s shifts in eight crystalline hydroxides and oxyhydroxides, r²SCAN's were 14% (0.16 eV) off on average, mostly too small, which passes our bar of 25%. LAK's and HSE06's were 12% off. In amorphous InGaZnO₄, ZnGa₂O₄ and ZnAl₂O₄, seven separations of O 1s from a metal's line, less the same in that metal's own oxide, were 92% (0.23 eV) off in r²SCAN, which misses that bar, though the sources themselves scatter by 0.1 to 0.3 eV. The shifts of metal–metal bonds in GaSe and InSe had the right sign and were 33% too small, but are too few for a test. No shift at a vacancy or a hydride was checked.", "series": "XPS shifts: single H atoms in oxygen vacancies in amorphous In–Ga–Zn oxide (In:Ga:Zn = 2:1:1)", "cell": {"name": "cell 5, site 92", "atoms_with_no_defect": "In36 Ga18 Zn18 O99", "side_Å": 13.19, "film's_density_g/cm³": 6.1}, "charge": "−1", "hydrogen_is": "H on metal", "metals_about_the_vacant_site_in_the_perfect_film": "In3Ga", "atoms_within_4_Å_of_the_defect_or_described_below,_by_their_numbers_in_this_cell,_xyz_in_Å": "the vacant site: -0.63 0.17 0.22; H 170: 0.00 0.00 0.00; In 8: -1.05 -0.91 -1.17; In 31: 0.94 1.53 -1.03; O 118: -1.28 1.45 1.85; O 82: -2.40 0.97 -1.07; O 81: 0.47 0.21 -2.56; Ga 41: -2.82 1.48 0.76; O 168: 2.66 0.43 -0.61; O 123: 1.40 -2.40 0.64; O 120: -2.08 -2.30 0.02; O 109: 1.21 -0.05 2.71; Ga 43: 2.70 -1.30 -0.07; O 89: 0.66 3.03 0.27; O 72: -3.71 -0.02 1.36; O 143: 0.28 -2.51 -2.11; In 12: 0.67 -2.05 2.55; O 99: -1.23 -1.23 3.34; In 9: -0.46 0.82 3.71; In 30: -0.47 3.38 2.01; O 110: -2.08 -1.15 -3.00; Ga 45: 2.92 0.45 2.52; In 3: 1.79 -1.40 -3.17; Ga 47: -2.78 2.42 -2.20; Zn 65: -3.43 3.76 0.55", "about_this_form": ["In r²SCAN this form's highest filled level lies over the conduction edge or within 0.3 eV of it, so in a larger cell the band may take its electrons.", "Its H is bonded as at charge +1, and metals nearby trap the two further electrons. Except in Ga-rich films with no In, such forms nearly always lie over their site's form at +1 in HSE06, even with the Fermi level at the conduction edge.", "The film doesn't go back once this defect is undone, so its changes include a lasting rearrangement."], "atoms": [{"line": "O 1s of atom 120", "is": "the most changed O within 4 Å", "neighbours_(and_how_many_O_each_metal_has)": "In at 2.06 Å (5 O), In at 2.10 Å (5 O), In at 2.13 Å (6 O)", "from_the_defect_Å": 2.87, "in_the_perfect_film": "In at 2.10 Å (5 O), In at 2.12 Å (5 O), In at 2.25 Å (6 O), In at 2.41 Å (6 O)", "moved_from_there_Å": 0.18, "initial-state_shift_in_r²SCAN_eV": -0.31, "of_which_the_change_from_the_perfect_film_eV": -0.68, "shift_with_the_hole_eV": {"r²SCAN": -0.47, "LAK": -0.46, "HSE06": -0.5}}, {"line": "In 3d of atom 8", "is": "the nearest metal to an H on metal", "neighbours": "O at 2.10, 2.12, 2.28, 2.32 and 2.34 Å; H at 1.82 Å; nearest metal In at 3.15 Å", "from_the_defect_Å": 1.81, "in_the_perfect_film": "O at 2.07, 2.12, 2.12, 2.15 and 2.19 Å; nearest metal In at 3.09 Å", "moved_from_there_Å": 0.33, "initial-state_shift_in_r²SCAN_eV": -0.14, "of_which_the_change_from_the_perfect_film_eV": -0.28, "shift_with_the_hole_eV": {"r²SCAN": -0.32, "LAK": -0.33, "HSE06": -0.35}}, {"line": "Zn 2p of atom 65", "is": "a metal with a share of the trapped electrons", "neighbours": "O at 1.93, 2.01 and 2.22 Å; nearest metal Ga at 2.37 Å", "from_the_defect_Å": 4.56, "in_the_perfect_film": "O at 1.91, 1.91, 1.95 and 2.13 Å; nearest metal Ga at 2.94 Å", "moved_from_there_Å": 0.44, "s_electrons_gained_in_r²SCAN": 0.1, "initial-state_shift_in_r²SCAN_eV": 0.42, "of_which_the_change_from_the_perfect_film_eV": 0.48, "shift_with_the_hole_eV": {"r²SCAN": -0.23, "LAK": -0.28, "HSE06": -0.35}}, {"line": "Ga 2p of atom 41", "is": "a metal with a share of the trapped electrons", "neighbours": "O at 1.84, 1.89 and 1.95 Å; nearest metal Zn at 2.37 Å", "from_the_defect_Å": 2.61, "in_the_perfect_film": "O at 1.79, 1.81, 1.84 and 1.90 Å; nearest metal In at 3.11 Å", "moved_from_there_Å": 0.76, "s_electrons_gained_in_r²SCAN": 0.1, "initial-state_shift_in_r²SCAN_eV": -0.57, "of_which_the_change_from_the_perfect_film_eV": -0.35, "shift_with_the_hole_eV": {"r²SCAN": -1.08, "LAK": -1.13, "HSE06": -1.17}}], "other_atoms_within_4_Å": {"columns": "the atom (and its neighbours), its distance from the defect in Å, its initial-state shift in r²SCAN, and the change in that from the perfect film, in eV", "rows": ["In 31 (4 O and 1 H, was 5 O) 2.07 -0.18 0.02", "O 118 (In2Ga, was InGaZn) 2.17 -0.87 -0.60", "O 82 (InGa2) 2.33 -0.15 -0.30", "O 81 (In4) 2.61 0.00 -0.40", "O 168 (In2Ga) 2.76 -0.08 -0.01", "O 123 (In2Ga) 2.85 0.14 0.13", "O 109 (In2Ga) 2.97 0.09 0.08", "Ga 43 (4 O) 3.00 0.34 0.10", "O 89 (In3) 3.11 -0.60 -0.09", "O 72 (In2Ga) 3.29 -0.45 -0.29", "O 143 (In4) 3.29 -0.23 -0.21", "In 12 (5 O, was 6 O) 3.34 -0.07 0.18", "O 99 (In4) 3.47 -0.29 -0.23", "In 9 (7 O, was 6 O) 3.56 -0.15 -0.25", "In 30 (5 O) 3.68 -0.58 0.07", "O 110 (In3, was In4) 3.77 -0.35 -0.30", "Ga 45 (4 O) 3.88 0.23 0.04", "In 3 (6 O) 3.90 0.06 -0.07", "Ga 47 (4 O) 3.94 -0.16 -0.08"]}, "initial-state_shifts_in_r²SCAN_of_the_cell's_98_O": {"mean_change_from_the_perfect_film_of_the_12_within_4_Å_eV": -0.24, "greatest_eV": {"here": 0.8, "at_the_same_sites_in_the_perfect_film": 0.77}, "number_over_+0.8_eV": {"here": 1, "at_the_same_sites_in_the_perfect_film": 0}}, "rough_addition_to_the_shifts_beside_the_defect_if_it_were_alone,_with_no_background_or_free_carriers,_as_a_point_charge_in_the_film's_calculated_static_permittivity_eV": -0.19, "mean_seconds_for_one_hole_on_16_vCPUs,_with_the_last_two_starting_from_r²SCAN's_orbitals": {"the start in PBEsol": 285, "r²SCAN": 494, "LAK": 617, "HSE06": 2641}, "run_times": ["r²SCAN ground state, with core levels and field gradients, in VASP, 2 runs (171 atoms): 950 to 1,058 s each on 16 vCPUs (AMD EPYC).", "single points with a core hole in r²SCAN, then LAK, then HSE06, in VASP, 4 runs (171 atoms): 3,477 to 5,262 s each on 16 vCPUs (AMD EPYC, Intel Xeon).", "LAK ground state, with core levels and field gradients, in VASP (171 atoms): 947 s on 16 vCPUs (AMD EPYC).", "HSE06 ground state, with core levels and field gradients, in VASP (171 atoms): 4,317 s on 16 vCPUs (AMD EPYC)."]}